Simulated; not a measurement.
{"formula": "(NH4)2NaFeF6", "space_group": "Fm-3m", "property": "magnetocrystalline anisotropy and orbital moments", "method": {"name": "r²SCAN with spin–orbit coupling, in the projected form, by second variation", "program": "dft", "known_error": "On insulators with first-row d³ or high-spin d⁵ ions in our tests, it missed the measured anisotropy by up to 0.35 meV per magnetic atom. On eight of those in the DFT code, second variation missed by up to 0.13 meV, which was half of that crystal's measured value, and gave the wrong sign for one with a tiny anisotropy. r²SCAN has no unique form for spins that can tilt. On 60 random magnets with small cells, in the DFT code but with older PAW data and coarser k-meshes, the spin–orbit part in its multicollinear form, which we trust less, differed from the projected form's by a median of 21%, and had the other sign for 6. In the projected form, second variation came within 10% of self-consistent runs for 56 of the 58 of those that had both."}, "notes": ["These values belong to the calculated collinear order, which may well not be the real one, and another order would have others.", "The anisotropy is for 0 K, and includes the dipolar energy. We haven't tested the orbital moments against measurements.", "The remaining notes are on the crystal's structure and ground state.", "In our tests on five chlorides and bromides, the gap in r²SCAN with a U was up to 1.5 eV too narrow. We have tested no fluoride, whose gap may be several eV too narrow.", "r²SCAN+U can choose the wrong magnetic order, or give one to a crystal that really has none."], "caution": "Some of these results are doubtful; see the notes after them.", "values": {"anisotropy_constant_MJ_per_m3": -0.03, "anisotropy_energy_meV_per_magnetic_atom": -0.029, "easy_plane_at_right_angles_to": "c", "direction_is_clear_of_the_known_error": false, "orbital_moments_μB": {"spins along c": {"Fe": 0.012}, "spins along a": {"Fe": 0.012}}}, "structure": {"cell": {"a": 8.525}, "sites": [["Na", "4a", 0, 0, 0], ["Fe", "4b", 0.5, 0.5, 0.5], ["N", "8c", 0.25, 0.25, 0.25], ["H", "32f", 0.3191, 0.3191, 0.3191], ["F", "24e", 0.2727, 0, 0]], "relaxed_in": "r²SCAN+U (U = 2.5 eV on Fe)", "starting_structure": "a calculated one from the Materials Project"}, "ground_state": {"method": "r²SCAN+U", "program": "dft", "energy_above_hull_meV_per_atom": 5, "magnetic_order": "antiferromagnetic"}, "notes_on_the_results": {"notes": ["In the calculated order, spins are opposed in 2/3 of the Fe–Fe pairs at 6.03 Å and in none at 8.53 Å. The real crystal's pattern can be another.", "Spin–orbit coupling is added to the collinear state by second variation. In r²SCAN the spin moments within atomic spheres are Fe ±4.01, F ±0.11 μB. This calculation leaves out the U, so its moments and gap differ from the ground state's. Without spin–orbit coupling, and on a rough k-mesh, the gap is about 2.8 eV.", "The spins come out lying in the plane at right angles to c. Along c they cost 0.0292 meV per magnetic atom more, so K = −0.0302 MJ/m³. K is less than semilocal functionals usually miss by in an insulator, so which direction is easier isn't settled. The order has less symmetry than the crystal, and this is for the domain whose spins are reversed by the shortest step along [011] and kept by that along [110].", "In meV per magnetic atom, the energy along a less that along c is made of −0.0006 from spin–orbit coupling in second variation and −0.0286 from the dipolar fields between the atoms (without a sample's shape). Half the change in each element's spin–orbit energy is Na +0.0000, Fe −0.0006, N +0.0000, H +0.0000, F +0.0001. That splits what two elements cause together equally between them, and would add up to the first part if second order were exact.", "Orbital moments are means over a site's atoms, projected on orthogonalised (Löwdin) atomic orbitals, in second variation, and positive where parallel to the atom's spin.", "The dipolar part is summed over the spin density of the run without spin–orbit coupling. It leaves out each atom's field on itself, taking an atom to be all the points that lie nearest to it.", "In its projected form, r²SCAN sees the spin density only along the direction that is being tested, so a tilt of the spins away from that direction has no exchange field.", "The finest k-mesh has 256 points, with a smearing of 0.05 eV. The directions are compared by their free energies at that smearing. The PAW data and the cutoff, of 627 eV, are the defaults of the DFT code."]}, "run_times": {"this_property": ["r²SCAN single point (36 atoms, 32 k-points, spin-polarised): 17 s on 4 vCPUs (Intel Xeon).", "NumPy and SciPy, dipolar sum over the spin density: 24 s on 4 vCPUs (Intel Xeon).", "r²SCAN single point with force-theorem magnetic anisotropy, continued from the converged state, 2 runs (36 atoms, 32 k-points, spin-polarised): 70 s and 1.9 min (256-point k-mesh for the non-self-consistent bands) on 4 vCPUs (Intel Xeon).", "Together these used 15 vCPU-minutes."]}}